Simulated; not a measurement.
{"material": "amorphous Zr₈₆Sc₁₄ oxide", "family": "amorphous high-κ oxides", "design": {"base": "Zr", "second": "Sc", "second_percent": 14, "third": null, "third_percent": 0, "fourth": null, "fourth_percent": 0, "nitrogen": 0}, "nominal_atomic_percent": {"O": 65.87, "Sc": 4.78, "Zr": 29.35}, "method": "One cell of this glass, which learned potentials quenched from the melt and DFT then relaxed. One cell's values scatter about the glass's. Springs kept the hot anions from pairing. So fast a quench leaves more disorder than a real glass has, and the composition may really crystallise or unmix. VASP then calculated the cells in r²SCAN+rVV10 at one k-point, without spin. A cell counts as relaxed if no force is over 0.15 eV/Å. A learned potential proposes how the ions follow a strain or a field, and directions in which it slides are pinned. That can leave one cell's modulus a fifth too high. The moduli are Voigt's averages, an upper bound. Neighbours are counted within 1.32 times the cation's usual distance to its three nearest anions, and their means are over the cations. The mean bond length averages each kind of bond's median. The formation energy is from the elements' crystals and molecules, whose runs had their own cutoff and k-meshes, with no correction. The electrons' responses are plain r²SCAN's. The spectrum is of independent electrons on a finer mesh, with the empty bands raised by HSE06's shift. Tauc's line is fitted where α is 30,000 to 200,000 per cm, and no gap is given where it ends well below the cells' lowest transitions. The index is at 633 nm, from ε∞ in a finite field, with that spectrum's dispersion.", "check_against_measurements": {"summary": "Against measurements on dense films and bulk glasses of oxides and oxynitrides, this method's mean error, and its root-mean-square error in a change, were: density 1% low and 5% (45 cases); Young's modulus 18% low and 21% (29 cases); index 1% high and 3% (34 cases); dielectric constant κ 3% low and 37% (76 cases); Tauc gap 13% low and 23% (31 cases, and 1 with no value). Over amorphous materials of all sorts, they were 1% high and 2% for 50 bond lengths, and 1% high and 13% for 53 coordination numbers. No formation energy or thermal conductivity was compared.", "properties": {"density": {"bar": "met", "least_change_taken_as_resolved": "12%"}, "Young's modulus": {"bar": "missed, with an error in a change of 21% (23% among films), against a bar of 11% and 64% for predicting no change", "least_change_taken_as_resolved": "26%"}, "refractive index": {"bar": "missed, with an error in a change of 4.1% among films, against a bar of 3.5% and 19% for predicting no change", "least_change_taken_as_resolved": "7%"}, "dielectric constant κ": {"bar": "missed, with an error in a change of 37% (45% among films), against a bar of 15% and 90% for predicting no change", "least_change_taken_as_resolved": "57%"}, "Tauc gap": {"bar": "missed, with an error in a change of 23%, against a bar of 9% and 39% for predicting no change", "least_change_taken_as_resolved": "26%"}, "mean bond length": {"bar": "missed, with an error in a change of 2.7% among films, against a bar of 2% and 22% for predicting no change", "least_change_taken_as_resolved": "4%"}, "mean coordination number": {"bar": "missed, with an error in a change of 13% (15% among films), against a bar of 10% and 69% for predicting no change", "least_change_taken_as_resolved": "17%"}}}, "known_limit": "In the comparison with measurements, five of nine films with much La or Zr had a calculated κ of 1.6 to 1.8 times the measured one, though two of LaLuO₃ had a third too little. So a rise in κ that comes from adding either may not be real.", "atoms_in_the_cell": {"O": 67, "Sc": 6, "Zr": 29}, "density_g_per_cm3": 5.361, "youngs_modulus_gpa": 136.987, "mean_coordination": 6.486, "mean_bond_length_angstrom": 2.137, "formation_energy_ev_per_atom": -3.689, "static_dielectric_constant": 22.862, "refractive_index": 2.2, "tauc_gap_ev": 5.141, "bulk_modulus_gpa": 126.803, "shear_modulus_gpa": 51.891, "electronic_dielectric_constant": 4.671, "hse06_gap_between_levels_at_gamma_ev": 5.174, "failures": [], "structure_from_the_learned_potential": {"cubic_cell_side_angstrom": 10.757, "positions_angstrom": {"O": [[7.253, 7.406, 4.432], [0.376, 8.02, 0.599], [5.532, 9.681, 3.712], [9.718, 2.777, 0.923], [4.944, 1.529, 4.508], [6.228, 6.212, 1.794], [2.829, 6.293, 0.045], [9.793, 1.196, 4.062], [3.022, 5.854, 4.987], [2.333, 4.788, 2.342], [3.739, 3.634, 8.566], [7.016, 1.017, 8.507], [7.848, 2.442, 2.918], [9.73, 8.382, 4.214], [0.512, 2.582, 5.574], [8.056, 8.275, 0.886], [0.168, 5.399, 0.955], [1.562, 3.671, 10.256], [4.126, 3.189, 0.641], [9.379, 2.184, 9.165], [3.619, 6.366, 8.126], [5.331, 1.177, 1.916], [1.713, 8.65, 2.604], [4.587, 0.92, 9.776], [8.067, 9.482, 6.46], [2.828, 9.093, 7.495], [4.82, 8.623, 9.458], [8.783, 2.93, 6.646], [5.212, 4.189, 2.997], [0.979, 6.784, 8.858], [5.563, 8.69, 1.297], [2.564, 0.731, 5.926], [3.062, 0.186, 3.318], [5.325, 9.102, 6.59], [1.754, 2.555, 3.128], [8.913, 6.85, 6.49], [8.054, 10.232, 3.067], [7.663, 0.863, 0.355], [1.359, 4.423, 7.341], [3.015, 9.313, 0.578], [6.907, 3.739, 8.6], [7.512, 1.121, 5.368], [4.893, 1.03, 7.033], [8.308, 5.941, 10.195], [3.198, 3.398, 5.01], [1.425, 9.925, 9.421], [10.436, 3.935, 3.253], [6.994, 3.645, 0.596], [1.758, 1.374, 0.698], [7.331, 9.323, 9.21], [9.93, 10.609, 0.12], [10.351, 4.978, 5.509], [5.326, 3.681, 6.492], [7.799, 4.645, 4.426], [3.181, 8.74, 4.761], [8.695, 6.135, 2.423], [9.886, 4.571, 8.504], [0.464, 10.075, 5.457], [10.147, 0.335, 7.671], [3.714, 6.991, 2.384], [1.211, 7.283, 6.226], [0.236, 0.094, 2.427], [5.329, 5.786, 10.17], [0.6, 6.438, 3.635], [5.364, 6.302, 6.151], [1.858, 1.737, 8.153], [6.692, 6.844, 8.266]], "Sc": [[5.549, 10.215, 8.456], [6.57, 0.908, 3.541], [3.785, 2.105, 2.917], [2.811, 8.321, 9.458], [3.474, 7.448, 6.377], [1.153, 0.955, 4.189]], "Zr": [[1.07, 8.308, 4.521], [6.997, 7.803, 6.47], [2.216, 5.198, 9.085], [1.672, 6.706, 1.756], [8.76, 0.14, 9.263], [9.208, 6.339, 4.417], [9.212, 3.029, 4.64], [8.506, 3.873, 9.879], [3.444, 2.472, 6.804], [9.219, 0.971, 1.794], [1.083, 10.011, 0.802], [4.708, 4.857, 4.869], [3.831, 9.081, 2.432], [2.901, 2.089, 10.053], [5.444, 5.257, 8.187], [5.945, 1.873, 0.213], [1.356, 10.522, 7.496], [1.394, 4.427, 4.419], [4.415, 5.372, 1.227], [6.839, 2.225, 6.962], [4.287, 10.447, 5.306], [9.505, 6.838, 0.675], [7.279, 4.555, 2.428], [9.119, 10.212, 5.015], [10.622, 2.821, 7.61], [0.802, 3.426, 1.442], [10.629, 6.11, 7.295], [7.021, 8.405, 2.638], [6.456, 7.702, 10.262]]}}, "structure_relaxed_by_dft": {"cubic_cell_side_angstrom": 10.729, "positions_angstrom": {"O": [[7.183, 7.368, 4.386], [0.48, 8.061, 0.577], [5.541, 9.675, 3.698], [9.751, 2.817, 0.855], [4.812, 1.607, 4.322], [6.269, 6.286, 1.63], [2.838, 6.244, 0.072], [9.742, 1.208, 4.021], [2.996, 5.924, 4.973], [2.397, 4.793, 2.352], [3.664, 3.556, 8.543], [7.035, 0.855, 8.406], [7.838, 2.505, 2.865], [9.661, 8.41, 4.113], [0.448, 2.62, 5.54], [8.128, 8.234, 0.792], [0.263, 5.414, 0.996], [1.47, 3.537, 10.206], [4.161, 3.196, 0.625], [9.502, 2.037, 8.961], [3.58, 6.31, 8.172], [5.337, 1.093, 1.717], [1.718, 8.665, 2.653], [4.532, 0.944, 9.582], [7.812, 9.526, 6.286], [2.654, 8.987, 7.778], [4.882, 8.48, 9.44], [8.717, 2.946, 6.613], [5.279, 4.325, 2.982], [0.866, 6.702, 8.998], [5.622, 8.698, 1.274], [2.548, 0.672, 5.927], [3.037, 0.117, 3.269], [5.148, 8.972, 6.608], [1.798, 2.648, 3.285], [8.868, 6.945, 6.441], [8.008, 10.273, 2.943], [7.698, 1.071, 0.242], [1.312, 4.592, 7.316], [3.024, 9.198, 0.574], [6.805, 3.508, 8.727], [7.469, 1.215, 5.23], [4.962, 0.938, 6.891], [8.301, 5.789, 10.247], [3.121, 3.515, 5.238], [1.694, 10.719, 9.63], [10.406, 3.967, 3.255], [6.984, 3.67, 0.613], [2.092, 1.498, 1.036], [7.317, 9.165, 9.143], [9.911, 10.535, 0.22], [10.27, 4.993, 5.57], [5.376, 3.628, 6.482], [7.803, 4.694, 4.377], [3.096, 8.765, 4.863], [8.722, 6.22, 2.378], [9.763, 4.601, 8.495], [0.353, 10.129, 5.46], [10.147, 10.188, 7.992], [3.75, 6.994, 2.387], [1.158, 7.349, 6.281], [0.313, 0.265, 2.412], [5.295, 5.677, 10.122], [0.609, 6.458, 3.683], [5.305, 6.245, 6.17], [1.709, 1.852, 7.954], [6.717, 6.689, 8.231]], "Sc": [[5.531, 10.108, 8.401], [6.476, 1.003, 3.415], [3.654, 1.944, 2.542], [2.985, 8.082, 9.583], [3.439, 7.45, 6.427], [1.136, 1.008, 4.233]], "Zr": [[1.031, 8.361, 4.554], [6.921, 7.745, 6.429], [2.165, 5.114, 9.118], [1.715, 6.735, 1.83], [8.712, 10.711, 9.302], [9.181, 6.343, 4.398], [9.121, 3.033, 4.609], [8.556, 3.675, 9.9], [3.488, 2.387, 6.796], [9.185, 1.021, 1.784], [1.116, 10.055, 0.854], [4.655, 4.837, 4.864], [3.889, 9.049, 2.406], [2.7, 1.861, 9.917], [5.42, 5.147, 8.169], [5.871, 1.982, 0.029], [1.329, 10.464, 7.58], [1.37, 4.471, 4.519], [4.423, 5.306, 1.222], [6.835, 2.154, 6.943], [4.289, 10.444, 5.206], [9.59, 6.813, 0.572], [7.307, 4.633, 2.361], [8.995, 10.201, 4.912], [10.607, 3.011, 7.516], [0.867, 3.462, 1.531], [10.554, 6.215, 7.343], [7.087, 8.361, 2.562], [6.514, 7.515, 10.25]]}}, "run_times": ["melt and quench on the learned potential PET-MAD-S 1.6 (with VASP's single points, to correct its pressure), 6 runs (97 to 102 atoms): 3,798 to 9,732 s each on 4 vCPUs (AMD EPYC, Intel Xeon).", "r²SCAN+rVV10 relaxation in VASP, 6 runs (97 to 102 atoms): 397 to 1,967 s each on 16 vCPUs (AMD EPYC).", "r²SCAN response to a field in VASP, 4 runs (97 to 102 atoms): 1,057 to 2,694 s each on 16 vCPUs (AMD EPYC, Intel Xeon).", "r²SCAN+rVV10 force constants in VASP, 4 runs (97 to 102 atoms): 706 to 767 s each on 16 vCPUs (AMD EPYC, Intel Xeon).", "r²SCAN+rVV10 elastic constants in VASP, 6 runs (97 to 102 atoms): 530 to 1,665 s each on 16 vCPUs (AMD EPYC, Intel Xeon).", "HSE06 levels in VASP, 4 runs (97 to 102 atoms): 190 to 307 s each on 16 vCPUs (AMD EPYC, Intel Xeon).", "r²SCAN optical spectrum in VASP, 4 runs (97 to 102 atoms): 626 to 1,267 s each on 16 vCPUs (AMD EPYC, Intel Xeon)."]}